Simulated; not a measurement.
{"formula": "CaSn(SO4)3", "space_group": "R3c", "property": "band gap", "method": {"name": "HSE06, without phonons or spin–orbit coupling, but for the values that name the coupling", "program": "dft"}, "notes": ["The change that spin–orbit coupling makes to the gap is from HSE06 made self-consistent with it."], "caution": "The crystal's structure or ground state is in some doubt; see the notes after the results.", "structure": {"cell": {"a": 8.771, "c": 23.347}, "sites": [["Ca", "6a", 0, 0, -0.0019], ["Sn", "6a", 0, 0, 0.2083], ["S", "18b", 0.0803, 0.3644, 0.2786], ["O", "18b", 0.101, 0.2096, 0.2628], ["O", "18b", 0.0703, 0.4294, 0.6322], ["O", "18b", 0.1308, 0.4866, 0.2315], ["O", "18b", 0.2111, 0.4408, 0.3277]], "relaxed_in": "r²SCAN", "starting_structure": "a calculated one from the Materials Project"}, "values": {"band_gap_eV": 4.69, "gap_type": "direct", "valence_top_at": "Γ", "conduction_bottom_at": "Γ", "least_direct_gap_eV": 4.69, "band_gap_with_spin_orbit_eV": 4.69, "least_direct_gap_with_spin_orbit_eV": 4.69}, "ground_state": {"method": "r²SCAN", "program": "dft", "energy_above_hull_meV_per_atom": 0, "band_gap_eV": 3.53, "band_gap_with_spin_orbit_eV": 3.53, "magnetic_order": "none"}, "notes_on_the_results": {"notes": ["The remaining notes are on the crystal's structure and ground state.", "The crystal's relaxation moved far from the starting structure."], "on_the_method": {"known_error": "In our tests on crystals other than halides to which it gave 4 to 6 eV, HSE06 missed 14 measured band gaps by 0.4 eV on average, nearly always too narrow, and 28 edges of absorption by as much, either way."}}, "run_times": {"this_property": ["HSE06 single point with band energies (34 atoms, 16 k-points, bands at 2 k-points): 54 s on 16 vCPUs (AMD EPYC).", "HSE06 single point (34 atoms, 2×2×2 k-mesh): 13 s on 16 vCPUs (AMD EPYC).", "HSE06+SOC single point (34 atoms, 2×2×2 k-mesh): 1.7 min on 16 vCPUs (AMD EPYC).", "Together these used 45 vCPU-minutes."]}}